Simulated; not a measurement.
{"fragment": "W(CH3C(CH2)(CH3)N)((CH3)3CN)", "formula": "WC8H17N2", "face": "W(110)", "about": "Part of a network of reactions for the thermal atomic layer deposition of W on itself. The slab was cut from the crystal at rev-vdW-DF2's lattice (a = 3.172 Å), and is 6.7 Å thick, with its lowest 50% of atoms held. In rev-vdW-DF2's tests of this slab with Cl, CO and an adatom, a finer k-mesh than the energies' moved an energy of adsorption by up to 0.04 eV (2.1%), a wider cell (where the site was the same) by 0.010 eV (0.5%), and more held layers by 0.02 eV (0.8%), where the percentages are of those energies' mean size.", "method": "Plane-wave PAW DFT. rev-vdW-DF2 made the structures and vibrations, from starts that learned potentials proposed, and r²SCAN+rVV10, optB88-vdW and RPBE are single points on those structures. optB88-vdW is close kin to rev-vdW-DF2, so their agreement shows little, and RPBE has no dispersion, so it binds large fragments too weakly. A star marks what is adsorbed. Each fragment is alone in its cell on a clean face, where a film that grows is crowded and rough. Energies are electronic, with no zero-point energy unless they say so. The slab is W100, with its lowest 50 atoms held, in a cell of 1.78 nm² by 25 Å, with a dipole correction. Its k-mesh is 2×2 shifted for structures and 3×3 shifted for energies, which are extrapolated from a Gaussian smearing of 0.2 eV. Each energy had a search for lower electronic states. rev-vdW-DF2's also tested for a magnet, and the other methods have spin only where it found one. Free molecules and solids were relaxed in rev-vdW-DF2 too, in cells and meshes of their own, and each method has one cutoff for them and the slab. Atoms count as bonded within 1.22 times the sum of their covalent radii plus 0.1 Å, and hollows of different stacking aren't told apart. Wavenumbers are with the slab held still, so by the reduced mass the stretch of a bond to one of its atoms is too low, by up to about half where that atom is much the lighter.", "search": "The learned potential PET-MAD relaxed 112 starts, which were made by docking it at random sites. It then tried 96 changes to the lowest. Another learned potential relaxed 144 more starts. DFT relaxed 4 of the proposed structures.", "known_errors": ["Against 9 binding energies of H, O and small molecules on Ru, Rh and Ir, derived from measurements, the mean absolute error was 0.33 eV (29% of the mean size) in rev-vdW-DF2, 0.49 (43%) in r²SCAN+rVV10, 0.33 (29%) in optB88-vdW and 0.29 (25%) in RPBE. In rev-vdW-DF2, all of them were too strong. RPBE's error is mostly that of NH₃ and two alkanes, which it binds too weakly or not at all. In rev-vdW-DF2, 7 differences between them of over 0.2 eV (0.61 on average) were 25% off, and 100% had the right sign. So rev-vdW-DF2 missed our pass mark (0.2 eV and 25%, with differences under 50% off and 85% right in sign). Trends between faces are barely tested. No measured case had a halogen, a precursor or a large ligand, or was on Mo or a compound.", "In all 26 whole reactions that were checked against tabulated enthalpies (of metal halides, carbonyls and RuO₄), all four methods put the way from the gaseous precursor to the film too far uphill, by a mean 1.6 to 1.9 eV a molecule (47% to 57% of the mean size). Their spread doesn't show this error, and how it's shared among the steps is unknown.", "A random 75 early fragments were searched again, about three times as hard and from another seed. In rev-vdW-DF2 that found a state over 0.1 eV lower (3% of a mean formation energy) in 6 of them, by at most 0.8 eV. The larger ones among them had had about 50 to 65 starts on PET-MAD, where later ones have 112."], "first_starts_that_became_something_else_on_PET-MAD": {"W(cyclo[C(CH3)2CH2N])((CH3)3CN)*": 7}, "formation_energy_eV": {"reaction": "W(solid) + 8 CH4(g) + 2 NH3(g) → W(CH3C(CH2)(CH3)N)((CH3)3CN)* + 10.5 H2(g)", "rev-vdW-DF2": 3.12, "r²SCAN+rVV10": 3.57, "optB88-vdW": 3.06, "RPBE": 7.19, "range": "4.13 eV, 98% of their mean size (0.51 eV without RPBE)", "signs": "agree"}, "in_rev-vdW-DF2": {"bonded": "W to 4 W; C to 2 W; H to 1 W; N to 3 W (×2)", "bonds_to_the_slab_Å": {"W1–W(s)": [2.47, 2.56, 2.84, 2.98], "C2–W(s)": [2.29, 2.44], "H3–W(s)": [2.06], "N14–W(s)": [2.11, 2.18, 2.51], "N28–W(s)": [2.07, 2.14, 2.17]}, "own_bonds_Å": {"C2–H3": 1.15, "C2–C5": 1.55, "C5–C6": 1.53, "C5–C10": 1.53, "W1–N14": 2.05, "C5–N14": 1.51, "W1–C15": 2.49, "W1–H17": 2.1, "W1–H18": 2.13, "C15–C19": 1.54, "C19–C20": 1.53, "C19–C24": 1.53, "C19–N28": 1.49}, "bader_charge_e": -2.06, "bader_charges_e": {"W1": 0.38, "C2": -0.42, "C5": 0.32, "C6": 0.0, "C10": 0.01, "N14": -1.28, "C15": -0.11, "C19": 0.36, "C20": 0.0, "C24": 0.01, "N28": -1.27}, "work_function_eV": {"clean": 5.04, "with_it": 3.92}, "d_band_centre_of_the_bonded_atoms_when_clean_eV": 0.01, "largest_move_of_a_slab_atom_Å": 0.16, "wavenumbers_cm-1": "70 71 89 95 119 143 153 164 174 206 214 220 223 248 268 271 281 308 329 377 380 397 426 456 489 501 523 540 562 564 624 773 774 860 863 898 907 917 925 963 969 975 1001 1052 1086 1135 1158 1173 1180 1188 1229 1242 1335 1339 1357 1360 1375 1384 1405 1414 1415 1422 1424 1434 1434 1437 1513 2449 2520 2702 2867 2915 2917 2921 2935 2962 2983 2984 2986 2994 2999 3005 3005 3009", "poses_and_their_eV_above_it_on_the_structures_mesh": [["W to 4 W; C to 2 W; H to 1 W; N to 3 W (×2)", 0.0], ["W to 4 W; N to 3 W; N to 1 W", 0.03], ["W to 4 W; N to 3 W; N to 2 W", 0.21]], "structure_Å": "W1 0.00 0.00 1.94; C2 -4.37 -0.21 1.98; H3 -4.72 0.88 2.08; H4 -5.15 -0.74 2.55; C5 -2.99 -0.31 2.67; C6 -2.72 0.87 3.62; H7 -1.71 0.81 4.06; H8 -2.81 1.83 3.09; H9 -3.44 0.86 4.45; C10 -2.83 -1.63 3.44; H11 -1.81 -1.74 3.83; H12 -3.53 -1.65 4.29; H13 -3.04 -2.49 2.79; N14 -2.00 -0.22 1.54; C15 2.01 -0.01 3.41; H16 2.00 0.29 4.46; H17 1.68 0.90 2.81; H18 1.34 -0.92 3.32; C19 3.40 -0.41 2.88; C20 4.42 0.63 3.36; H21 4.15 1.64 3.01; H22 4.48 0.64 4.46; H23 5.42 0.39 2.95; C24 3.77 -1.79 3.44; H25 4.77 -2.09 3.08; H26 3.05 -2.56 3.09; H27 3.77 -1.78 4.54; N28 3.33 -0.44 1.40; W(s) -1.92 1.30 0.07; W(s) -0.97 -1.42 0.03; W(s) 0.82 1.32 0.02; W(s) 1.78 -1.32 0.16; W(s) -4.71 1.25 0.06; W(s) -3.73 -1.31 0.07; W(s) 3.57 1.22 0.07; W(s) 4.57 -1.39 0.04"}, "notes_on_the_results": {"doubts": ["It has a ligand that touches its W only by another atom than the usual N, which is 3.41 Å away."]}, "run_times": ["a search for a fragment's poses with the learned potential PET-MAD (128 atoms): 778 s on 16 vCPUs (AMD EPYC).", "relaxations with a learned potential, and not DFT (128 atoms): 41 s on one shared H100.", "rev-vdW-DF2 relaxation of a slab, 5 runs (100 to 128 atoms): 89 to 889 s each on 16 vCPUs (AMD EPYC, Intel Xeon).", "rev-vdW-DF2 single point on a slab, with a search for lower electronic states, 4 runs (100 to 128 atoms): 66 to 1,689 s each on 16 vCPUs (AMD EPYC, Intel Xeon).", "r²SCAN+rVV10 single point on a slab, with a search for lower electronic states, 2 runs (100 to 128 atoms): 316 to 385 s each on 16 vCPUs (AMD EPYC).", "optB88-vdW single point on a slab, with a search for lower electronic states, 2 runs (100 to 128 atoms): 130 to 186 s each on 16 vCPUs (AMD EPYC, Intel Xeon).", "RPBE single point on a slab, with a search for lower electronic states, 2 runs (100 to 128 atoms): 97 to 159 s each on 16 vCPUs (AMD EPYC, Intel Xeon).", "rev-vdW-DF2 force constants of an adsorbate by finite differences in the DFT code, 5 runs (128 atoms): 1,113 to 5,272 s each on 16 vCPUs (AMD EPYC, Intel Xeon)."]}